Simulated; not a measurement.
{"formula": "BeGeN2", "space_group": "I-42d", "property": "surface energy and band edges", "of": {"face": "(1 0 1)", "termination": "half a plane of N, with Be at 0.47 Å beneath it as cut"}, "method": {"name": "r²SCAN on a slab, with HSE06 for the band edges that are marked so", "program": "dft", "known_error": "In our tests on ten faces, ionisation energies were on average 0.4 eV off in HSE06 and 0.8 in r²SCAN, and up to 1.1 and 1.7 too low (MgO), and seven faces' affinities 0.3 and 0.4 eV off on average, and up to 0.9 and 1.2; the surface energy is untested."}, "notes": ["The band edges given are the crystal's own.", "Broken Ge–N bonds may be left dangling, and a face that rebonds can have a far lower energy and other band edges.", "The surface stress is rough: in our test on one face of a metal, it went from 0.8 to 1.9 N/m with the mesh and the thickness.", "The cut leaves half of one plane on each side, and a face that ends in a whole plane can have very different values.", "The cut breaks 15.3 Be–N (1.77 Å) and 5.1 Ge–N (1.86 Å) bonds per nm², for the two new faces together.", "The slab is bare and stoichiometric. A learned potential (PET-OMat) chose its cut and starting positions, from which r²SCAN relaxed it, with its middle held. A reconstruction may have been missed.", "The remaining notes are on the crystal's structure and ground state.", "The gap in r²SCAN is typically 20 to 30% too narrow, by our tests."], "caution": "Some of these results are doubtful; see the notes after them.", "values": {"surface_energy_J_per_m2": 3.42, "ionisation_energy_eV": 6.96, "electron_affinity_eV": 3.17, "ionisation_energy_hse06_eV": 7.34, "electron_affinity_hse06_eV": 2.89, "work_function_eV": 6.24, "gap_at_face_eV": 0.0, "tensile_surface_stress_averaged_over_directions_N_per_m": -0.2, "outer_atoms_move_out_from_slab_middle_A": {"N": -0.04}}, "structure": {"cell": {"a": 4.177, "c": 8.429}, "sites": [["Be", "4a", 0, 0, 0], ["Ge", "4b", 0, 0, 0.5], ["N", "8d", 0.2321, 0.25, 0.125]], "relaxed_in": "r²SCAN", "starting_structure": "a calculated one from the Alexandria database", "slab": {"atoms": 80, "thickness_A": 18.7, "surface_cell": {"a": 4.18, "b": 9.41, "gamma": 90.0}}}, "ground_state": {"method": "r²SCAN", "program": "dft", "energy_above_hull_meV_per_atom": 0, "magnetic_order": "none"}, "notes_on_the_results": {"notes": ["The face has states of its own at the Fermi level. Moments or a larger reconstruction could open a gap and lower the energy.", "HSE06 was run on a mesh that is coarse for a slab with no gap, so its band edges are less sure.", "Another cut of this face, which the learned potential puts about as low or lower, wasn't calculated to the end or failed a check."]}, "run_times": {"this_property": ["The learned potential PET-OMat, first guess at the structure, which DFT may not use (8 atoms): 7 s on 4 vCPUs (Intel Xeon).", "The learned potential PET-OMat, screening and relaxations of candidate slabs, 4 runs (at most 128 atoms): from 34 s (1 face) to 4.2 min (13 faces) on 16 vCPUs, summing to 7.7 min.", "r²SCAN relaxation in a fixed cell, 5 runs (cell with vacuum): from 9 s (32 atoms, 16 k-points, 5 steps) to 66 s (80 atoms, 36 k-points, 5 steps) on 16 vCPUs, summing to 2.8 min.", "r²SCAN single point, 10 runs: from 4 s (8 atoms, 144 k-points) to 58 s (8 atoms, 2,970 k-points) on 4 vCPUs, summing to 4.2 min.", "r²SCAN single point, 14 runs: from 9 s (48 atoms, 16 k-points, cell with vacuum) to 2.6 min (80 atoms, 78 k-points, cell with vacuum) on 16 vCPUs, summing to 12 min.", "r²SCAN single point with band energies, 2 runs (cell with vacuum): 24 s (48 atoms, 16 k-points, bands at 38 k-points) and 99 s (80 atoms, 78 k-points, bands at 21 k-points) on 16 vCPUs (AMD EPYC).", "r²SCAN single point with band energies, 2 runs (8 atoms, bands at 1 k-point): 3 s (75 k-points) and 9 s (5×5×5 k-mesh) on 4 vCPUs.", "HSE06 single point with band energies (8 atoms, 75 k-points, bands at 1 k-point): 7 s on 16 vCPUs (AMD EPYC).", "HSE06 single point, 2 runs (cell with vacuum): 21 s (32 atoms, 9 k-points) and 76 s (48 atoms, 15 k-points) on 16 vCPUs (AMD EPYC).", "Together these used 7.3 vCPU-hours.", "These runs were for 6 cuts of its faces together."]}}